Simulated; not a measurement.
{"formula": "SrY2RhO6", "space_group": "P2_1/c", "property": "band gap", "method": {"name": "HSE06, without phonons or spin–orbit coupling", "program": "dft", "known_error": "In our one test on a magnet of a 4d or 5d metal HSE06's gap was about 2 eV wider than the measured one, and in 44 magnetic insulators of 3d metals it missed by 0.7 eV on average."}, "notes": ["Whether the gap is direct is judged in the zone of the magnetic cell, which is twice as large as the crystal's primitive cell and folds its bands.", "An atomic sphere holds only a third to three quarters of a 4d or 5d ion's spin.", "The remaining notes are on the crystal's structure and ground state.", "r²SCAN can choose the wrong magnetic order, or give one to a crystal that really has none."], "caution": "Some of these results are doubtful; see the notes after them.", "values": {"band_gap_eV": 1.87, "gap_type": "direct", "least_direct_gap_eV": 1.87, "sizes_of_the_largest_moments_within_atomic_spheres_μB": {"Rh": 0.6}}, "structure": {"cell": {"a": 5.482, "b": 5.976, "c": 9.948, "beta": 123.19}, "sites": [["Y", "4e", 0.2126, 0.0372, 0.7198], ["Sr", "2a", 0, 0, 0], ["Rh", "2d", 0.5, 0, 0.5], ["O", "4e", 0.1644, 0.1539, 0.4762], ["O", "4e", 0.2247, 0.7378, 0.3828], ["O", "4e", 0.4273, 0.124, 0.2866]], "relaxed_in": "r²SCAN", "starting_structure": "a guess, made by putting other elements into a known structure and scaling its cell"}, "ground_state": {"method": "r²SCAN", "program": "dft", "energy_above_hull_meV_per_atom": 139, "band_gap_eV": 0.37, "magnetic_order": "antiferromagnetic"}, "notes_on_the_results": {"notes": ["HSE06 can hold up moments and open a false gap in a compound of a 4d or 5d metal that is really a metal, as many ruthenates and molybdates are.", "The remaining notes are on the crystal's structure and ground state.", "The crystal's relaxation moved far from the starting structure.", "The ground state leaves out spin–orbit coupling, which is strong on Rh, and can change or remove the moments, and with them the order and any gap."]}, "run_times": {"this_property": ["HSE06 single point with band energies (40 atoms, 18 k-points, bands at 7 k-points, spin-polarised): 1.8 min on 32 vCPUs (AMD EPYC)."]}}